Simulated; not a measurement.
{"formula": "NbCuSn", "space_group": "Pnma", "property": "Mössbauer parameters", "of": {"nucleus": "119Sn"}, "method": {"name": "r²SCAN", "program": "dft", "known_error": "In our tests its isomer shifts missed 27 measured ones by 0.12 mm/s on average, and its splittings were typically a quarter off, and too large for tin(II)."}, "notes": ["The parameters are for atoms at rest. Velocities are for the γ ray of 23.87 keV. The splitting has the sign of eQVzz, for the excited level's tabulated quadrupole moment Q of −132 mb (Stone, IAEA, INDC(NDS)-0833, 2021).", "The isomer shift is against CaSnO₃ or SnO₂, from the density at the nucleus by a straight line that is fitted to the measured shifts of 27 sites. How well it ranks similar crystals hasn't been tested.", "Spin–orbit coupling is left out, which can move the gradients at and beside Sn. In our tests it moved some heavy elements' by next to nothing, and Bi's in Bi₂Se₃ by over half."], "values": {"sites": {"Sn": {"isomer_shift_mm_per_s": 1.48, "quadrupole_splitting_mm_per_s": -0.8, "Vzz_1e21_V_per_m2": 9.35, "asymmetry": 0.47, "Vzz_axis": "at 27° to its shortest bond (to Cu)"}}}, "structure": {"cell": {"a": 6.638, "b": 3.915, "c": 7.89}, "sites": [["Nb", "4c", 0.0039, 0.25, 0.1641], ["Cu", "4c", 0.2887, 0.25, 0.8914], ["Sn", "4c", 0.1805, 0.25, 0.5896]], "relaxed_in": "r²SCAN", "starting_structure": "a calculated one from the Alexandria database"}, "ground_state": {"method": "r²SCAN", "program": "dft", "energy_above_hull_meV_per_atom": 60, "magnetic_order": "none"}, "notes_on_the_results": {"notes": ["By Löwdin's projections, Sn's valence shell holds 1.32 s and 3.15 p electrons, of which the p orbital along the axis of Vzz holds 0.99 electrons, and the two across it 1.08 each on average. These counts move charge from anions to cations, so they compare only between sites with like neighbours, and to about 0.03 electron. In our tests an imbalance of under 0.2 electron followed the gradient poorly. In a few test crystals an s electron was worth about +3.6 mm/s of shift, and a p electron −0.4."]}, "run_times": {"this_property": ["r²SCAN single point with electric field gradients (12 atoms, 924 k-points): 28 s on 16 vCPUs (Intel Xeon).", "r²SCAN single point with electric field gradients (12 atoms, 420 k-points): 44 s on 4 vCPUs (Intel Xeon).", "r²SCAN single point (12 atoms, 420 k-points): 68 s on 4 vCPUs (Intel Xeon).", "Together these used 15 vCPU-minutes."]}}